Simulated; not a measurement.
{"formula": "BaSrAs2", "space_group": "P-62m", "property": "large polarons", "method": {"name": "r²SCAN+rVV10, by Fröhlich's model and Feynman's solution of it, from the band masses, the Born charges and the vibrations at Γ, with the response to a field in r²SCAN", "program": "dft", "known_error": "In our tests on six simple semiconductors and halides, the electrons' coupling lay within 20% of the value that follows from measurements in five (listed by Devreese, arXiv:cond-mat/0004497) and was half of it in CuCl (whose measured phonon we took from memory), and holes, edges of d or f bands and compounds of Pb, Bi or Po weren't tested."}, "notes": ["Spin–orbit coupling is left out. Where an edge is made of the levels of As, other than s levels, it can change that carrier's mass severalfold, and the other values change with the mass.", "Masses are in electron masses, at the polar phonons' energy from each band edge, and α is the Fröhlich coupling. The model leaves out short-range forces, which can trap a carrier whatever its α."], "caution": "Some of these results are doubtful; see the notes after them.", "values": {"electron_frohlich_coupling": 0.767, "electron_polaron_binding_meV": 16, "electron_polaron_mass_m_e": 0.25, "hole_frohlich_coupling": 1.22, "hole_polaron_binding_meV": 25, "hole_polaron_mass_m_e": 0.94, "mean_longitudinal_polar_phonon_meV": 20}, "structure": {"cell": {"a": 8.555, "c": 6.297}, "sites": [["Ba", "3f", 0.3098, 0, 0], ["Sr", "3g", 0.6481, 0, 0.5], ["As", "2e", 0, 0, 0.3056], ["As", "4h", "1/3", "2/3", 0.2092]], "relaxed_in": "r²SCAN+rVV10", "starting_structure": "a calculated one from the Open Quantum Materials Database"}, "ground_state": {"method": "r²SCAN+rVV10", "program": "dft", "energy_above_hull_meV_per_atom": 41, "magnetic_order": "none"}, "notes_on_the_results": {"notes": ["ε∞ is 7.56 and ε₀ is 12.5, and 1/ε∞ − 1/ε₀, as a mean over directions, is 0.0529. The longitudinal polar modes that screen most lie between 16 and 23 meV.", "Electrons, at A: the conductivity mass is 0.20, and α uses ⟨√m⟩² = 0.30. Summed over the polar modes, α is 0.77, and with a mean phonon of 21 meV the length √(ħ/2mω) is 25.0 Å. The polaron is bound by 16.0 meV, and its mass is 0.25. With the band's anisotropy, the coupling is taken to add to the polaron's mass as α = 1.06 would in a round band. By direction and band, the masses run from about 0.083 to 0.78 or more, so one mass stands for them only roughly.", "Holes, at Γ: the conductivity mass is 0.74, and α uses ⟨√m⟩² = 0.77, over 2 bands. Summed over the polar modes, α is 1.22, and with a mean phonon of 20 meV the length √(ħ/2mω) is 15.5 Å. The polaron is bound by 25.4 meV, and its mass is 0.94. By direction and band, the masses run from about 0.44 to 1.4 or more, so one mass stands for them only roughly.", "With so narrow a calculated gap, ε∞ and a light band's mass can be far off, and the polarons' values with them.", "The remaining notes are on the crystal's structure and ground state.", "Another structure of this formula, one from OQMD in space group P-62m too but with its atoms arranged differently, lies 38 meV per atom below the crystal.", "In r²SCAN+rVV10, a gap as narrow as this crystal's is often half the real one, or less."]}, "run_times": {"this_property": ["r²SCAN+rVV10 finite-difference Γ-point phonons with their ground state (12 atoms, 150 k-points): 6.1 min on 16 vCPUs (Intel Xeon).", "r²SCAN DFPT permittivity and Born charges with their ground state (12 atoms, 150 k-points, further k-points of its own for the field's response): 77 s on 16 vCPUs (AMD EPYC).", "r²SCAN+rVV10 single point with band energies, 2 runs (12 atoms, 80 k-points, bands at 42 k-points): 19 to 20 s each on 16 vCPUs (AMD EPYC).", "Together these used 2.2 vCPU-hours."]}}